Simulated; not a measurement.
{"formula": "Ba3(AsO4)2", "space_group": "R-3m", "property": "dielectric response", "method": {"name": "r²SCAN perturbation theory, at 0 K", "program": "dft", "known_error": "In our tests against measurements, in r²SCAN, electronic permittivities of main-group and closed-shell compounds were typically 4% too high (65 crystals), and static ones under 20 were 4% off (85, mostly measured at room temperature)."}, "notes": ["The indices and the reflectance, at normal incidence, hold well below the gap and above the vibrations, and the polarisability is by Clausius and Mossotti's relation. A single permittivity is a mean over directions, and the single index and the reflectance follow from the mean electronic permittivity. The principal indices are listed lowest first, and the birefringence is their spread.", "Tensors have x along a and y in the plane of a and b, and a Born tensor is that of the atom at its site's listed position, with a row for each direction of the field. An element's sites are numbered in the structure's order.", "The listed frequencies are harmonic, at Γ and transverse, with each degenerate set given once. Stability away from Γ wasn't calculated.", "The remaining notes are on the crystal's structure and ground state.", "The gap in r²SCAN is typically 20 to 30% too narrow, by our tests."], "structure": {"cell": {"a": 5.783, "c": 21.291}, "sites": [["Ba", "3a", 0, 0, 0], ["Ba", "6c", 0, 0, 0.2061], ["As", "6c", 0, 0, 0.4071], ["O", "6c", 0, 0, 0.3279], ["O", "18h", 0.1595, 0.8405, 0.5659]], "relaxed_in": "r²SCAN", "starting_structure": "a measured one from the Crystallography Open Database"}, "values": {"static_permittivity": 18.5, "electronic_permittivity": 3.29, "ionic_permittivity": 15.3, "refractive_index": 1.81, "principal_refractive_indices": [1.807, 1.807, 1.825], "birefringence": 0.018, "reflectance_below_the_gap": 0.084, "electronic_polarisability_Å3_per_formula_unit": 21.2, "static_permittivity_tensor": [[22.9, 0, 0], [0, 22.9, 0], [0, 0, 9.82]], "electronic_permittivity_tensor": [[3.27, 0, 0], [0, 3.27, 0], [0, 0, 3.33]], "born_charges_e": [{"site": "Ba1", "mean": 2.69, "tensor": [[2.68, 0, 0], [0, 2.68, 0], [0, 0, 2.71]]}, {"site": "Ba2", "mean": 2.88, "tensor": [[2.74, 0, 0], [0, 2.74, 0], [0, 0, 3.16]]}, {"site": "As", "mean": 3.31, "tensor": [[3.3, 0, 0], [0, 3.3, 0], [0, 0, 3.34]]}, {"site": "O1", "mean": -1.83, "tensor": [[-1.37, 0, 0], [0, -1.37, 0], [0, 0, -2.74]]}, {"site": "O2", "mean": -1.9, "tensor": [[-2.18, 0.31, 0.24], [0.31, -1.82, -0.14], [0.29, -0.17, -1.7]]}], "infrared_active_frequencies_cm-1": [50, 102, 141, 151, 173, 341, 371, 377, 783, 799, 836], "permittivity_that_each_adds": [6.76, 4.81, 0.03, 1.58, 0.62, 0.08, 0.5, 0.39, 0.32, 0.09, 0.08], "other_optical_frequencies_cm-1": [102, 104, 109, 122, 131, 166, 181, 317, 389, 465, 781, 813, 822], "highest_polar_longitudinal_frequency_cm-1": 890}, "ground_state": {"method": "r²SCAN", "program": "dft", "energy_above_hull_meV_per_atom": 0, "magnetic_order": "none"}, "notes_on_the_results": {"notes": ["Of the 15.3 that the ions add to the mean permittivity, 6.76 comes from the vibration at 50 cm⁻¹ (kinetic energy 66% Ba and 30% O), 4.81 from that at 102 cm⁻¹ (58% Ba, 27% O and 15% As) and 1.58 from that at 151 cm⁻¹ (41% Ba, 34% As and 25% O). The polar vibrations' mean frequency, weighted by what each adds and taken over inverse squares, is 68 cm⁻¹.", "The lowest optical vibration's kinetic energy is 66% Ba and 30% O, and the highest one's 91% O.", "The structure's symmetry forbids piezoelectricity."]}, "run_times": {"this_property": ["r²SCAN DFPT Γ-point phonons, permittivity and Born charges with their ground state (13 atoms, 4×4×4 k-mesh, 4×4×4 k-mesh for the density and further k-points of its own for the field's response): 24 s on 16 vCPUs (AMD EPYC)."]}}